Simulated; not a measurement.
{"material": "GaN with Zn on 16.7% of the cation sites and Si on 16.7% of the cation sites, as a (0001) film at 0% biaxial strain", "series": ["GaN with 8 X on cation sites and 8 Si on cation sites, in a cell of 48 formula units, as a film at 0% strain: the element X changes", "GaN with 8 Zn on cation sites and 8 X on cation sites, in a cell of 48 formula units, as a film at 0% strain: the element X changes", "GaN with n Zn on cation sites and n Si on cation sites, in a cell of 48 formula units, as a film at 0% strain: the number n changes", "GaN with 8 Zn on cation sites and 8 Si on cation sites, in a cell of 48 formula units, as a film: the strain changes"], "method": "Plane-wave PAW DFT in our DFT code, with static nuclei, in a neutral periodic cell of 48 formula units, Ga32Zn8Si8N48. Structures were searched with the learned potential PET-MAD, which also proposed the steps, and relaxed on r²SCAN+rVV10's forces at the k-point (¼, ¼, ¼). Values in r²SCAN, PBEsol and LDA are each relaxed again in that functional, on its own lattice, and HSE06's are single points on the r²SCAN+rVV10 structures. Energies, gaps and charges are taken on four k-points that include Γ, after a search for lower electronic states, which also tries spin in the main method, and in the others if the gap is narrow. A gap is between the last filled and the first empty level there, a defect's included. The smooth cutoff is centred at 570 eV, or 510 eV in HSE06. The film is a bulk cell with no surfaces, whose plane is held at this strain from the same composition's stress-free wurtzite phase (positive is tensile). Its height is free. The cations are in one fixed quasi-random arrangement. Coordinations are Hoppe's effective ones, with their weighted bond lengths. The dopants' and vacancies' sites aren't searched again in the reversed state, so it can differ in energy. Uniform reversal is a climbing elastic band on which the columns of atoms along c are held in step. The atoms are otherwise free. A barrier is its top over the starting state. That top wasn't tested for a second unstable direction, so a lower way may lie beside it. The polarisation is half the charge that a reversal moves along c, by Berry phases. Those phases, and the images' and the reversed state's energies, are at (¼, ¼, ¼). The steepest slope is the field along c at which the band's own path would run downhill throughout. Nothing is relaxed in a field, so it only estimates the intrinsic coercive field. Real films switch by nuclei and moving walls, at lower fields. The free path holds no atoms, and its barrier depends on the cell's size. It was searched with PET-MAD, on which its way between the saddles rests. The other methods have only the saddle that is highest in the main one.", "known_errors": ["The checks against measurements give mean differences, for r²SCAN+rVV10 unless another method is named. Our marks were set beforehand. A value's is in brackets, and changes between compositions or stresses have to be within 50% of their size, with 80% going the right way.", "The polarisation, against the remanent one of AlScN, AlBN, AlYN, AlGdN, GaScN and ZnMgO films: 7% off on 15 values (mark 10%); the changes are 37% off; 6 of 6 go the right way. This met our marks.", "The steepest slope of a uniform reversal's energy against its polarisation, in stress-free cells, against alloy films' coercive fields: 4.0 times as large on 9 values (mark 50%). This missed our marks. In clamped AlScN it's 6 times. Films switch by nuclei and moving walls.", "That slope's relative changes, against those of coercive fields: the changes are 39% off; 12 of 14 go the right way. This met our marks.", "Barriers have no measured values. Other dopants weren't checked, nor the effects of vacancies.", "VASP's r²SCAN+rVV10 differs by 1% on 6 barriers (of 228 meV per formula unit on average).", "In undoped crystals, on 24 barriers (of 409 meV per formula unit on average), the differences from the RPA are 3% for r²SCAN+rVV10, 4% for r²SCAN, 8% for PBEsol, 4% for LDA and 2% for HSE06.", "The free path is searched twice, the second time harder, and the lower sound one is kept. ", "Our DFT code warns that the Berry phases' mesh is coarse, but 2×2×4 k-points changed 7 polarisations by 0.2% at most.", "Another quasi-random arrangement of the dopants changed 12 uniform barriers by 4% on average, and 19 meV per formula unit at most."], "starting_state": {"r²SCAN+rVV10": {"a_A": 3.148, "c_A": 5.128, "c_over_a": 1.629, "mean_u": 0.3763, "least_and_most_buckling_of_a_column_A": [0.54, 0.77], "volume_per_cation_site_A3": 22.01, "by_element": {"Ga": {"coordination": 3.9, "bond_A": 1.935, "bader_charge_e": 1.67}, "Zn": {"coordination": 3.9, "bond_A": 2.007, "bader_charge_e": 1.12}, "Si": {"coordination": 3.9, "bond_A": 1.772, "bader_charge_e": 3.14}, "N": {"coordination": 3.7, "bond_A": 1.901, "bader_charge_e": -1.83}}, "mean_stress_in_the_plane_GPa": 0.0}, "gap_eV": {"r²SCAN+rVV10": 1.73, "HSE06": 2.69}}, "uniform_reversal": {"by the layered hexagonal structure": {"motion": "Each buckled layer flattens, and buckles the other way.", "barrier_meV_per_formula_unit": {"r²SCAN+rVV10": 565.2, "r²SCAN": 557.2, "PBEsol": 532.8, "LDA": 557.5, "HSE06": 569.1}, "polarisation_uC_per_cm2": {"r²SCAN+rVV10": 137.2, "r²SCAN": 136.5, "PBEsol": 136.9, "LDA": 139.7}, "steepest_slope_as_a_field_there_and_back_MV_per_cm": {"r²SCAN+rVV10": [46.0, 46.8], "r²SCAN": [46.0, 46.7], "PBEsol": [44.2, 44.6], "LDA": [46.0, 46.6]}, "reversed_state's_energy_meV_per_formula_unit": {"r²SCAN+rVV10": 1.9, "r²SCAN": 1.8, "PBEsol": 1.6, "LDA": 1.8}, "r²SCAN+rVV10": {"anions'_mean_travel_against_the_cations_A": 1.269, "effective_charge_of_an_anion_over_that_travel_e": -2.97, "images": {"charge_switched_uC_per_cm2": [0.0, 4.7, 18.4, 41.1, 70.2, 103.4, 138.3, 174.3, 207.0, 234.6, 256.4, 270.0, 274.4], "energy_meV_per_formula_unit": [0.0, 13.4, 75.1, 212.0, 384.0, 517.2, 565.6, 512.7, 374.7, 206.6, 73.9, 13.9, 1.9], "largest_force_left_eV_per_A": 0.05}}, "top": {"r²SCAN+rVV10": {"a_A": 3.148, "c_A": 5.025, "c_over_a": 1.596, "mean_u": 0.501, "least_and_most_buckling_of_a_column_A": [-0.02, 0.0], "volume_per_cation_site_A3": 21.57, "by_element": {"Ga": {"coordination": 3.1, "bond_A": 1.853, "bader_charge_e": 1.69}, "Zn": {"coordination": 3.1, "bond_A": 1.914, "bader_charge_e": 1.13}, "Si": {"coordination": 3.3, "bond_A": 1.72, "bader_charge_e": 3.13}, "N": {"coordination": 3.1, "bond_A": 1.828, "bader_charge_e": -1.84}}, "mean_stress_in_the_plane_GPa": -16.3}, "gap_eV": {"r²SCAN+rVV10": 1.91, "HSE06": 2.76}}}}, "lowest_free_path_found": {"search": "PET-MAD relaxed 10 paths, towards 1 reversed state. The one that was kept, by its r²SCAN+rVV10 top, began as the route by the layered hexagonal structure, taken by single columns. It has 18 high summits in PET-MAD, of which r²SCAN+rVV10 refined 1.", "barrier_meV_per_formula_unit": {"r²SCAN+rVV10": 114.7, "r²SCAN": 108.9, "PBEsol": 107.4, "LDA": 114.4, "HSE06": 107.0}, "r²SCAN+rVV10": {"barrier_eV_per_cell": 5.51, "barrier_over_the_lowest_uniform_one": 0.2, "columns_at_the_top": {"under a fifth of the way": 8, "on their way": 1, "over four fifths of the way": 15}}, "top": {"r²SCAN+rVV10": {"a_A": 3.148, "c_A": 5.224, "c_over_a": 1.659, "mean_u": 0.5345, "least_and_most_buckling_of_a_column_A": [-0.81, 0.78], "volume_per_cation_site_A3": 22.42, "by_element": {"Ga": {"coordination": 3.9, "bond_A": 1.931, "bader_charge_e": 1.68}, "Zn": {"coordination": 3.8, "bond_A": 1.999, "bader_charge_e": 1.13}, "Si": {"coordination": 3.8, "bond_A": 1.764, "bader_charge_e": 3.14}, "N": {"coordination": 3.6, "bond_A": 1.895, "bader_charge_e": -1.83}}, "mean_stress_in_the_plane_GPa": -1.4}, "gap_eV": {"r²SCAN+rVV10": 1.76, "HSE06": 2.7}}}, "changes": {"from": "GaN with Zn on 16.7% of the cation sites and Si on 16.7% of the cation sites, stress-free", "the barrier to uniform reversal by the layered hexagonal structure, in meV per formula unit": {"r²SCAN+rVV10": 81.4, "r²SCAN": 67.4, "PBEsol": 82.8, "LDA": 91.3, "HSE06": 84.8, "methods_agree_on_the_sign": "yes"}, "the barrier on the lowest free path found, in meV per formula unit": {"r²SCAN+rVV10": 0.6, "r²SCAN": 0.4, "PBEsol": 0.6, "LDA": 0.7, "HSE06": 1.4, "methods_agree_on_the_sign": "too close to tell"}, "the polarisation that reverses by the layered hexagonal structure, in μC/cm²": {"r²SCAN+rVV10": 0.0, "r²SCAN": 0.0, "PBEsol": 0.0, "LDA": 0.0, "methods_agree_on_the_sign": "too close to tell"}}, "r²SCAN+rVV10_structure_at_the_top_by_the_layered_hexagonal_structure": {"cell_A": [[9.445, 0.0, 0.0], [0.0, 10.906, 0.0], [0.0, 0.0, 10.05]], "fractional_positions": {"Ga": "0.0068 0.9959 0.9744; 0.1751 0.2513 0.9943; 0.9990 0.1638 0.2158; 0.0022 0.9935 0.4644; 0.1694 0.2537 0.4456; 0.0034 0.1657 0.7215; 0.1551 0.4103 0.7195; 0.0024 0.6746 0.2232; 0.1736 0.9112 0.2168; 0.0075 0.5034 0.4426; 0.9899 0.6615 0.7147; 0.1648 0.9192 0.7240; 0.3425 0.1652 0.2371; 0.4974 0.4214 0.2196; 0.4938 0.2564 0.5075; 0.3287 0.4973 0.9264; 0.4978 0.7500 0.9565; 0.5007 0.9149 0.2022; 0.4993 0.7488 0.4858; 0.5042 0.9210 0.7372; 0.8370 0.2541 0.9666; 0.6620 0.1742 0.2177; 0.6637 0.9999 0.4594; 0.8348 0.2467 0.4674; 0.6692 0.1635 0.7176; 0.8369 0.4152 0.7043; 0.6681 0.4922 0.9550; 0.8263 0.9153 0.1850; 0.6626 0.5032 0.4811; 0.8274 0.7554 0.4635; 0.6744 0.6693 0.7385; 0.8302 0.9194 0.7523", "Zn": "0.1778 0.4220 0.2210; 0.3314 0.0041 0.9604; 0.3342 0.9951 0.4790; 0.3273 0.1597 0.6951; 0.5019 0.4181 0.7182; 0.3381 0.6706 0.7304; 0.6607 0.0135 0.9744; 0.8372 0.7434 0.9669", "Si": "0.0052 0.5008 0.9985; 0.1648 0.7421 0.9353; 0.1661 0.7460 0.5058; 0.4947 0.2520 0.9302; 0.3381 0.6654 0.2137; 0.3282 0.5041 0.5128; 0.8294 0.4197 0.2268; 0.6644 0.6610 0.1985", "N": "0.0015 0.9908 0.2097; 0.1690 0.2494 0.2209; 0.0027 0.1638 0.4502; 0.1767 0.4258 0.4734; 0.9977 0.0010 0.7301; 0.1637 0.2490 0.7199; 0.0030 0.1665 0.9879; 0.1559 0.4229 0.9677; 0.9872 0.5008 0.2079; 0.1837 0.7406 0.2231; 0.0103 0.6726 0.4643; 0.1629 0.8962 0.4814; 0.9949 0.4996 0.7349; 0.1570 0.7469 0.7198; 0.0187 0.6557 0.9743; 0.1632 0.8922 0.9603; 0.3327 0.9989 0.2159; 0.5000 0.2586 0.2040; 0.3364 0.1703 0.4574; 0.4840 0.4292 0.4761; 0.3344 0.9913 0.7243; 0.5005 0.2463 0.7356; 0.3474 0.1791 0.9763; 0.4945 0.4101 0.9621; 0.3409 0.5175 0.2367; 0.4990 0.7333 0.2118; 0.3190 0.6616 0.4814; 0.5018 0.9084 0.4481; 0.3228 0.4982 0.7027; 0.5103 0.7515 0.7344; 0.3200 0.6661 0.9628; 0.5011 0.9119 0.9917; 0.6687 0.0062 0.2315; 0.8320 0.2643 0.2169; 0.6615 0.1739 0.4782; 0.8346 0.4200 0.4389; 0.6690 0.9983 0.7028; 0.8360 0.2511 0.7174; 0.6576 0.1883 0.9583; 0.8469 0.4258 0.9934; 0.6758 0.5026 0.2171; 0.8203 0.7434 0.2220; 0.6629 0.6648 0.4366; 0.8337 0.9195 0.4671; 0.6749 0.5037 0.7196; 0.8336 0.7543 0.7092; 0.6604 0.6574 0.0007; 0.8327 0.9177 0.9706"}}, "run_times": ["one route's r²SCAN+rVV10 relaxations and elastic bands in our DFT code, with starts and steps from PET-MAD (96 atoms): 699 s on 8 vCPUs (AMD EPYC 9755).", "a search for paths with PET-MAD, and its r²SCAN+rVV10 saddles in our DFT code, 2 runs (96 atoms): 3,336 to 7,660 s each on 16 vCPUs (AMD EPYC 9755).", "r²SCAN+rVV10 single points in our DFT code, with a search for lower electronic states and Bader charges (96 atoms): 505 s on 8 vCPUs (AMD EPYC 9755).", "the phases, bands and saddle relaxed again in r²SCAN, in our DFT code, with steps from PET-MAD (96 atoms): 1,033 s on 8 vCPUs (AMD EPYC 9755).", "r²SCAN single points in our DFT code, with a search for lower electronic states (96 atoms): 99 s on 8 vCPUs (AMD EPYC 9755).", "the phases, bands and saddle relaxed again in PBEsol, in our DFT code, with steps from PET-MAD (96 atoms): 861 s on 8 vCPUs (AMD EPYC 9755).", "PBEsol single points in our DFT code, with a search for lower electronic states (96 atoms): 70 s on 8 vCPUs (AMD EPYC 9755).", "the phases, bands and saddle relaxed again in LDA, in our DFT code, with steps from PET-MAD (96 atoms): 620 s on 8 vCPUs (AMD EPYC 9755).", "LDA single points in our DFT code, with a search for lower electronic states (96 atoms): 67 s on 8 vCPUs (AMD EPYC 9755).", "HSE06 single points in our DFT code, with a search for lower electronic states (96 atoms): 31 s on one H100.", "r²SCAN+rVV10 single points in our DFT code, with a search for lower electronic states and Berry phases (96 atoms): 230 s on 8 vCPUs (AMD EPYC 9755).", "r²SCAN single points in our DFT code, with a search for lower electronic states and Berry phases (96 atoms): 200 s on 8 vCPUs (AMD EPYC 9755).", "PBEsol single points in our DFT code, with a search for lower electronic states and Berry phases (96 atoms): 147 s on 8 vCPUs (AMD EPYC 9755).", "LDA single points in our DFT code, with a search for lower electronic states and Berry phases (96 atoms): 173 s on 8 vCPUs (AMD EPYC 9755)."]}